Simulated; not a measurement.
{"formula": "Zr", "space_group": "P6_3/mmc", "property": "sound speeds, the Debye temperature, and rough estimates of the thermal conductivity", "method": {"name": "Christoffel's equation for sound, starting from the crystal as relaxed in LAK", "program": "VASP 6.6.1", "run_in": "LAK", "by_quantity": ["Debye temperature, longitudinal speed of sound, transverse speed of sound: LAK, from the elastic constants"], "in_general": "The elastic constants, from strained cells in the ground state's own method, give the speeds and the Debye temperature. Cahill's model gives the conductivity of a glass, and Slack's formula a rough one for the crystal, with no scattering calculated and the anharmonicity guessed from Poisson's ratio. In our test on 51 measured crystals, with r²SCAN's elastic constants, Slack's was typically off by a factor of 2.6, either way. The ground state's own program gives the stresses. Our own scripts fit the elastic constants to them, and apply the published formulas."}, "structure": {"cell": {"a": 3.315, "c": 5.239}, "sites": [["Zr", "2c", "1/3", "2/3", 0.25]], "relaxed_in": "LAK", "starting_structure": "a measured one from the Crystallography Open Database"}, "values": {"longitudinal_sound_speed_of_a_polycrystal_in_km/s": 5.04, "shear_sound_speed_of_a_polycrystal_in_km/s": 2.79, "Debye_mean_of_the_sound_speeds_in_km/s": 3.1, "highest_sound_speed_in_any_direction_in_km/s": 5.2, "lowest_sound_speed_in_any_direction_in_km/s": 2.69, "acoustic_impedance_of_a_polycrystal_in_MRayl": 30.6, "Debye_temperature_from_the_elastic_constants_in_K": 316, "least_lattice_thermal_conductivity_at_300_K_by_Cahill's_model_in_W/(m_K)": 0.64, "lattice_thermal_conductivity_at_300_K_by_Slack's_formula_in_W/(m_K)": null}, "notes_on_the_results": {"notes": ["Sound, from the elastic constants by VASP's LAK: in a polycrystal 5.04 km/s lengthwise and 2.79 in shear, from a bulk modulus of 91.5 GPa, a shear modulus of 47.2 GPa and a density of 6.08 g/cm³. Its acoustic impedance is 30.6 MRayl.", "The three waves' speeds in km/s are 5.07, 2.80 and 2.69 along a; 5.20, 2.69 and 2.69 along c. Over all directions they range from 2.69 to 5.20.", "Debye temperature: 316 K, from a mean speed of 3.10 km/s, which is over the single crystal's directions and weights the slowest waves most.", "Cahill's model gives 0.64 W/(m K) at 300 K for the conductivity that its lattice would have as a glass, which is roughly the least that it could have.", "In LAK it is a metal, whose electrons carry and scatter heat, so Slack's estimate is left out."]}, "run_times": {"this_calculation": ["The learned potential PET-OMat, finite-difference Hessian to precondition DFT's relaxation, 4 runs (2 atoms): 1 to 11 s each on 4 vCPUs (AMD EPYC), summing to 24 s.", "VASP, LAK relaxation in a fixed cell for the elastic constants, 2 runs (2 atoms, 10,000 k-points, 1 step): 73 to 78 s each on 16 vCPUs (AMD EPYC).", "VASP, LAK relaxation in a fixed cell for the elastic constants, 2 runs (2 atoms, 10,000 k-points, 4 steps): 15 to 16 min each on 32 vCPUs (Intel Xeon).", "Together these used 17 vCPU-hours."]}}